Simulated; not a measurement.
{"formula": "ZrGa2", "space_group": "Cmmm", "property": "orbital make-up of the electronic states", "method": {"name": "r²SCAN, with Löwdin's projections of the states", "program": "our DFT code", "known_error": "In our tests on 61 crystals, our DFT code and VASP agreed within 0.05 eV on a centre and 1 point on a share nine times in ten, but another choice of orbitals often changes a share by 10 to 60% of itself, and typically moves a centre by 0.1 eV, or by 0.3 for an early metal's d and 0.7 for a metal's p."}, "notes": ["Our DFT code projects the states on free atoms' orbitals, made orthogonal by Löwdin's method, and our own script averages over energy, so counts and shares are approximate.", "A shell's centre is the mean energy of the middle 80% of its filled states, over all its element's atoms, and its marks are the means around their 10% and 90% points. Its count includes its share of the bonds, so a formally empty shell has one too.", "Energies are from the Fermi level, and states are counted down to −17 eV. A shell may have gaps between its marks, so its centre is a mean and needn't be a level. Weight in a distant band can pull a mark far out, and the centre too.", "Densities of states are of both spins, and are converged to about 5%, except beside narrow peaks and in dips. Those at the Fermi level are averaged over about 0.1 eV, so beside a steep edge they take in its tail.", "The rest of the states lies in shells that aren't named, such as most elements' outer s, or in no orbital, as between the atoms. Most metals' empty p shells aren't projected on, so their neighbours' counts and shares take in part of that weight.", "The remaining notes are on the crystal's structure and ground state.", "A real form can lie above another if it is made at high pressure or temperature. DFT can also misrank two forms, as r²SCAN puts rutile above anatase, and hcp Co above bcc."], "values": {"filled_shells": {"Zr 4d": {"electrons_per_atom": 3.2, "centre_eV": -2.19, "lower_mark_eV": -6.1, "upper_mark_eV": -0.4}, "Ga 4s": {"electrons_per_atom": 1.1, "centre_eV": -6.5, "lower_mark_eV": -9.4, "upper_mark_eV": -2.8}, "Ga 4p": {"electrons_per_atom": 2.1, "centre_eV": -3.3, "lower_mark_eV": -7.9, "upper_mark_eV": -0.9}}, "states_at_the_fermi_level_per_eV_per_atom": 0.31, "mean_states_per_eV_per_atom_in_ranges_from_the_fermi_level": {"−1.5 to 0 eV": 0.47, "−0.3 to 0 eV": 0.39, "0 to 0.3 eV": 0.27, "0 to 1.5 eV": 0.34}, "shares_at_the_fermi_level_percent": {"Zr 4d": 62, "Ga 4p": 29, "Ga 4s": 5, "the rest": 3}, "states_at_the_fermi_level_per_eV_per_atom_of_its_element": {"Zr 4d": 0.57, "Ga 4s": 0.023, "Ga 4p": 0.14}}, "structure": {"cell": {"a": 3.986, "b": 12.917, "c": 4.127}, "sites": [["Zr", "4i", 0, 0.3508, 0], ["Ga", "2a", 0, 0, 0], ["Ga", "2c", 0.5, 0, 0.5], ["Ga", "4j", 0, 0.1788, 0.5]], "relaxed_in": "r²SCAN", "starting_structure": "a measured one from the Crystallography Open Database"}, "ground_state": {"method": "r²SCAN", "program": "our DFT code", "energy_above_hull_meV_per_atom": 26, "magnetic_order": "none"}, "notes_on_the_results": {"notes": ["Within 1.5 eV of the Fermi level the density of states, per eV and atom and averaged over about 0.1 eV, is highest (0.72) at the lower end of that range. Within 1.5 eV of the Fermi level it is lowest (0.19) at +0.40 eV.", "The remaining notes are on the crystal's structure and ground state.", "The crystal lies 26 meV per atom above another structure of this formula, one from our own calculations in space group Imma."]}, "run_times": {"this_property": ["Our DFT code, r²SCAN single point with density of states (6 atoms, 9×9×9 k-mesh, 4,624-point k-mesh for the density of states): 29 s on 16 vCPUs (AMD EPYC)."]}}